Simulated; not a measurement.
{"formula": "HoMoO4F", "space_group": "P2_1/c", "property": "lattice thermal conductivity", "of": {"temperature_K": 300}, "method": {"name": "the phonons' Boltzmann equation with three-phonon, four-phonon and isotope scattering, and wave-like tunnelling between branches, on forces from r²SCAN", "program": "Our DFT code, phono3py 4.13 and FourPhonon 1.3, with our own scripts for the force constants", "known_error": "In our test of r²SCAN near 300 K on 44 crystals that are bonded in three dimensions, it lay typically 13% above single crystals' measured values and 50% above polycrystals', and one in ten was off by a factor of 2."}, "notes": ["The crystal is taken as perfectly ordered, and any mixing of its elements on one kind of site, as in a solid solution, would usually lower the conductivity, and greatly if their masses differ widely.", "The conductivity is a mean over directions, for the perfect lattice as it is at 0 K, whether or not that survives to this temperature.", "The force constants were fitted to the forces in 70 randomly displaced supercells, with Born charges found by perturbation theory in our DFT code with r²SCAN.", "The strongest bonds set the cubic forces' share, which says little of a loosely held atom.", "The carriers' medians are weighted by the heat that each mode carries, and that of the free path needn't be the product of the other two. These medians follow whichever modes still carry the heat, so more scattering can raise them.", "Branches are counted from the lowest at each wavevector.", "The phonons' mesh has 189 wavevectors, and a listed mode's share of the heat is that of all its equivalent wavevectors together. The modes nearest Γ also stand for the longer waves that the mesh misses, so their shares, and those of the lowest frequencies, depend on the mesh. The four-phonon rates are sampled at random, so the lifetime and share of a mode that is scattered mostly that way can be far off.", "Tunnelling between branches is in the conductivity, and is left out of the shares of the heat and of the medians.", "The 4f levels of Ho, which scatter phonons and hold heat in a real crystal, are left out.", "Wavevectors q are in the reciprocal axes of the conventional cell.", "Our tests of these vibrations against measurement had no crystal with a partly filled 4f shell in the core.", "The remaining notes are on the crystal's structure and ground state.", "Ho is calculated as trivalent, with its 4f electrons held in the core, so their moment and levels are left out. Its PAW file is pslibrary's, regenerated with an added f projector that was set by agreement with VASP.", "The gap in r²SCAN is usually too narrow, but the 4f levels that are left out, above all Pr's and Tb's, can really lie inside a wide gap, and make the real one narrower still."], "values": {"conductivity_W_per_m_K": 2.6, "conductivity_by_axis_W_per_m_K": {"a": 2.7, "b": 2.3, "c": 3.0}, "principal_conductivities_W_per_m_K": [2.3, 2.6, 3.0], "isotopically_pure_conductivity_W_per_m_K": 2.7, "conductivity_in_100_nm_grains_W_per_m_K": 2.0, "conductivity_by_axis_within_one_100_nm_grain_W_per_m_K": {"a": 2.0, "b": 1.7, "c": 2.3}, "frequency_below_which_heat_is_carried_in_100_nm_grains_cm-1": {"50%": 56, "90%": 332}, "percent_of_heat_by_the_lowest_three_branches_in_100_nm_grains": 53, "lattice_thermal_diffusivity_mm2_per_s": 1.1, "isochoric_heat_capacity_MJ_per_m3_K": 2.31, "heat_carriers": {"median_free_path_nm": 25, "median_speed_km_per_s": 2.4, "median_lifetime_ps": 9.3, "percent_of_heat_capacity_that_carries_half_the_heat": 0.67}, "frequency_below_which_heat_is_carried_cm-1": {"50%": 44, "90%": 212}, "percent_of_heat_by_frequency_cm-1": {"0 to 100": 81, "100 to 200": 8, "200 to 300": 2, "300 to 400": 2, "400 to 500": 1, "500 to 600": 0, "600 to 700": 0, "700 to 800": 3, "over 800": 3}, "percent_of_heat_by_branch": {"1": 25, "2": 23, "3": 14, "4": 8, "5": 8, "6": 1, "7 to 84": 20}, "modes_that_carry_the_most_heat": [{"branch": 1, "at": "q = (0, 1/3, 0)", "equivalent_wavevectors": 2, "frequency_cm-1": 21, "speed_km_per_s": 2.3, "lifetime_ps": 67, "percent_of_heat": 4.0}, {"branch": 3, "at": "q = (0, 0, 1/7)", "equivalent_wavevectors": 2, "frequency_cm-1": 40, "speed_km_per_s": 5.0, "lifetime_ps": 15, "percent_of_heat": 3.0}, {"branch": 1, "at": "q = (1/9, 0, −1/7)", "equivalent_wavevectors": 2, "frequency_cm-1": 22, "speed_km_per_s": 2.6, "lifetime_ps": 54, "percent_of_heat": 3.0}, {"branch": 3, "at": "q = (1/9, 0, 0)", "equivalent_wavevectors": 2, "frequency_cm-1": 38, "speed_km_per_s": 4.8, "lifetime_ps": 16, "percent_of_heat": 2.9}, {"branch": 3, "at": "q = (1/9, 0, −1/7)", "equivalent_wavevectors": 2, "frequency_cm-1": 45, "speed_km_per_s": 4.8, "lifetime_ps": 14, "percent_of_heat": 2.7}, {"branch": 1, "at": "q = (0, 0, 1/7)", "equivalent_wavevectors": 2, "frequency_cm-1": 20, "speed_km_per_s": 2.5, "lifetime_ps": 46, "percent_of_heat": 2.4}, {"branch": 2, "at": "q = (1/9, 1/3, 0)", "equivalent_wavevectors": 4, "frequency_cm-1": 30, "speed_km_per_s": 2.4, "lifetime_ps": 24, "percent_of_heat": 2.3}, {"branch": 5, "at": "q = (0, 1/3, 1/7)", "equivalent_wavevectors": 4, "frequency_cm-1": 56, "speed_km_per_s": 4.0, "lifetime_ps": 8.4, "percent_of_heat": 2.2}], "heat_capacity_weighted_anharmonic_linewidth_percent_of_frequency": 2.8, "cubic_forces_at_classical_thermal_displacements_percent_of_harmonic": 14, "four_phonon_percent_of_heat_carrying_phonons_scattering": 15, "tunnelling_percent_of_conductivity": 14}, "structure": {"cell": {"a": 5.178, "b": 12.224, "c": 6.613, "beta": 113.17}, "sites": [["Ho", "4e", 0.1387, 0.0509, 0.3005], ["Mo", "4e", 0.4222, 0.1435, 0.8709], ["O", "4e", 0.1914, 0.0652, 0.9622], ["O", "4e", 0.2613, 0.6536, 0.4051], ["O", "4e", 0.3081, 0.2226, 0.2942], ["O", "4e", 0.4968, 0.0691, 0.6633], ["F", "4e", 0.0436, 0.5985, 0.9623]], "relaxed_in": "r²SCAN", "starting_structure": "a calculated one from the Materials Project"}, "ground_state": {"method": "r²SCAN", "program": "our DFT code", "energy_above_hull_meV_per_atom": 0, "magnetic_order_without_4f_moments": "none"}, "notes_on_the_results": {"notes": ["The direction of the lowest principal value lies along b.", "The conductivity would be 18% higher without four-phonon scattering, and unchanged in the relaxation-time approximation.", "Our own correction for the longest sound waves, which phono3py's mesh samples poorly, gives 16% of the conductivity.", "The grains' walls are taken to scatter every phonon. The conductivity in grains includes 0.36 W/(m K) of tunnelling, which was calculated again with the walls' scattering added to the modes' widths. The values by axis within one grain include tunnelling.", "Tunnelling isn't calculated again for the mean values without four-phonon scattering and with one isotope of each element, but is held at 0.36 W/(m K).", "By the fitted force constants, the lowest optical mode at Γ is 48 cm⁻¹, with 54% of its kinetic energy on Ho, 26% on Mo and 14% on O; and the lowest mode of the waves that double the cell, at q = (0, 1/2, 0), is 31 cm⁻¹, moving the atoms mostly along c, with 50% of its kinetic energy on Ho, 27% on Mo and 17% on O. Under 40 cm⁻¹ the fit can be off by tens of cm⁻¹, and can hide a weak instability. A mode can be low because its atoms are heavy, so these shares needn't show which atom is held most loosely.", "A separate calculation of its harmonic spectrum, by frozen waves, found no imaginary mode at its own wavevectors."]}, "run_times": {"this_property": ["Drawing of randomly displaced supercells: 3 s on 4 vCPUs (AMD EPYC).", "Our DFT code, r²SCAN single point, 72 runs: from 8 s (112 atoms, 2 k-points) to 45 s (140 atoms, 6 k-points) on 16 vCPUs (AMD EPYC), summing to 18 min.", "Our DFT code, r²SCAN single point, 2 runs (84 atoms, 2 k-points): 25 s each on 4 vCPUs (AMD EPYC).", "Our DFT code, r²SCAN DFPT permittivity and Born charges with their ground state (28 atoms, 24 k-points): 2.9 min on 16 vCPUs (AMD EPYC).", "phono3py and FourPhonon, phonon Boltzmann transport with three-phonon scattering and randomly sampled four-phonon processes, after a fit of force constants to given forces (28 atoms, 189 three-phonon q-points): 9.4 min on 16 vCPUs (AMD EPYC).", "Together these used 8.2 vCPU-hours."]}}